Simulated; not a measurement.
{"formula": "NdCrOS2", "space_group": "C2/m", "property": "refractive index and optical absorption", "method": {"name": "r²SCAN by independent particles, moved to HSE06's gap, without excitons, local fields, phonons or spin–orbit coupling", "program": "our DFT code", "known_error": "We have no test on magnets or with 4f electrons held in the core, and in our tests on 54 other crystals with direct gaps over 1.2 eV, it missed the refractive index measured below the gap by 3% on average."}, "notes": ["In a magnet one shift for all transitions is crude, and those within an ion's own shell, which colour many such crystals, are missing. The 4f electrons of Nd are held in the core, so every transition from or to them is missing, and the real crystal can absorb light below these onsets.", "The onsets share the error of HSE06's gap. In our tests on 44 magnetic insulators of 3d metals, HSE06 missed the measured gap, mostly an edge of absorption, by 0.7 eV on average, and was usually too wide.", "The remaining notes are on the crystal's structure and ground state.", "Nd is calculated as trivalent, with its 4f electrons held in the core, so their moment and levels are left out. Its PAW file is pslibrary's, regenerated with an added f projector that was set by agreement with VASP.", "r²SCAN can choose the wrong magnetic order, or give one to a crystal that really has none."], "caution": "Some of these results are doubtful; see the notes after them.", "structure": {"cell": {"a": 11.519, "b": 3.694, "c": 7.926, "beta": 89.95}, "sites": [["Nd", "4i", 0.2345, 0, 0.707], ["Cr", "2a", 0, 0, 0], ["Cr", "2d", 0, 0.5, 0.5], ["O", "4i", 0.335, 0, 0.4401], ["S", "4i", 0.0438, 0, 0.3018], ["S", "4i", 0.3645, 0, 0.0296]], "relaxed_in": "r²SCAN", "starting_structure": "a measured one from the Crystallography Open Database"}, "values": {"refractive_index_at_long_wavelengths": 2.79, "electronic_permittivity": 7.78, "refractive_index_at_589_nm": 3.35, "refractive_index_at_589_nm_by_polarisation": {"at 22° from a": 3.03, "at 22° from c": 3.33, "along b": 3.67}, "birefringence_at_long_wavelengths": 0.295, "birefringence_at_589_nm": 0.646, "abbe_number": null, "onset_of_direct_absorption_at_1_per_μm_eV": 2.03, "onset_above_band_gap_eV": 0.83, "onset_of_direct_absorption_at_10_per_μm_eV": 2.31, "direct_absorption_at_589_nm_per_μm": 3.4, "efficiency_of_an_ideal_solar_cell_0.5_μm_thick_by_direct_absorption_percent": 11.4}, "ground_state": {"method": "r²SCAN", "program": "our DFT code", "energy_above_hull_meV_per_atom": 0, "magnetic_order_without_4f_moments": "ferromagnetic", "kind_of_order_is_decided_in_this_method": false}, "notes_on_the_results": {"notes": ["Every transition is moved up by 0.55 eV, which makes the least direct gap 1.98 eV, as in HSE06. The band gap in HSE06 is 1.20 eV, and without phonons nothing is absorbed between the two.", "The transition across r²SCAN's least direct gap, at Γ, is weak: its Kane energy 2|p|²/m is 0.41 eV, as a mean over polarisations. That is summed over the 2 transitions within about 0.03 eV of the lowest. The first transition at that point whose mean Kane energy is 1 eV or more lies 0.17 eV higher.", "The polarisations' onsets lie close together: their spread, from where one reaches 1 per μm to where all do, is 0.06 eV.", "Up to 9 eV, the mean ε₂, smoothed, has peaks of 5.3 at 2.8 eV, 7.8 at 5.2 eV and 7.7 at 6.4 eV.", "Light of 589 nm lies above the direct gap, so the index there is the real part of a complex one, which we haven't tested and which can change fast with the wavelength. The mean index rises by 0.2523 from 656 to 486 nm, for an Abbe number of 9.3, which doesn't count, since the crystal absorbs at or near those wavelengths.", "Sunlight (AM1.5G) offers 39.9 mA/cm² above the band gap of 1.20 eV, of which a film 500 nm thick on a mirror, with no reflection at its front, absorbs 14.0 by direct transitions. With only the radiative loss of a perfect absorber with that gap, a film's efficiency would be 11.4%. With so indirect a gap a real film also absorbs with a phonon's help, as silicon does, and could be far more efficient.", "The remaining notes are on the crystal's structure and ground state.", "The magnetic order is undecided, since the lowest states are too close to rank with confidence.", "The gap depends on the order: in r²SCAN and on the same k-points, another state, with opposed spins and no net moment, has a gap that is 0.07 eV wider.", "Without a U, the gap in r²SCAN of a compound with moments on an open d shell can be several times too narrow."]}, "run_times": {"this_property": ["Our DFT code, HSE06 single point with band energies (10 atoms, 48 k-points, bands at 3 k-points, spin-polarised): 1.8 min on 16 vCPUs (AMD EPYC).", "Our DFT code, r²SCAN single point with independent-particle optics, 2 runs (10 atoms, 240 k-points, spin-polarised): 27 s (1 k-point for the optics, 34 empty bands) and 4.5 min (55 empty bands) on 16 vCPUs (AMD EPYC).", "Together these used 1.8 vCPU-hours."]}}